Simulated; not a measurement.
{"formula": "WMoRu6", "space_group": "P-6m2", "property": "Bader charges", "method": {"name": "r²SCAN, with Bader's analysis of the density", "program": "our DFT code", "known_error": "In our tests on over 100 crystals, our DFT code's and VASP's mean charges of an element differed by 0.01 e in the median, and by about 0.3 e at most, in perchlorates, where our DFT code's match a calculation with all the electrons."}, "notes": ["A Bader charge is not an oxidation state: in a salt it's usually smaller, and in an alloy it also counts how the atoms share the space.", "Our own script averages the atoms' charges, and gives any maximum of the density on a bond between two like atoms of a non-metal or metalloid to those atoms.", "Electrons between the atoms, as in an electride, count as an atom's unless the density has a maximum there.", "The values leave out spin–orbit coupling."], "structure": {"cell": {"a": 5.466, "c": 4.331}, "sites": [["W", "1a", 0, 0, 0], ["Mo", "1d", "1/3", "2/3", 0.5], ["Ru", "3j", 0.4996, 0.5004, 0], ["Ru", "3k", 0.8331, 0.1669, 0.5]], "relaxed_in": "r²SCAN", "starting_structure": "a calculated one from the Open Quantum Materials Database"}, "values": {"mean_charges_e": {"W": 0.89, "Mo": 0.84, "Ru": -0.29}, "mean_basin_volumes_Å3": {"W": 13.2, "Mo": 12.6, "Ru": 14.4}}, "ground_state": {"method": "r²SCAN", "program": "our DFT code", "energy_above_hull_meV_per_atom": 0, "magnetic_order": "none"}, "run_times": {"this_property": ["Our DFT code, r²SCAN single point with Bader charges (8 atoms, 972 k-points): 36 s on 4 vCPUs (AMD EPYC)."]}}